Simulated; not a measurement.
{"formula": "La2GaAlO6", "space_group": "C2/m", "property": "refractive index and optical absorption", "method": {"name": "r²SCAN by independent particles, moved to HSE06's gap, without excitons, local fields, phonons or spin–orbit coupling", "program": "dft", "known_error": "In our tests on 54 crystals with direct gaps over 1.2 eV, it missed the refractive index measured below the gap by 3% on average, while Abbe numbers were about a quarter too high, and absorption near the edge was often only half the measured."}, "notes": ["r²SCAN misplaces the f levels of La, so the transitions from or to them are unreliable.", "The remaining notes are on the crystal's structure and ground state.", "The gap in r²SCAN is typically 20 to 30% too narrow, by our tests."], "values": {"refractive_index_at_long_wavelengths": 2.04, "electronic_permittivity": 4.17, "refractive_index_at_589_nm": 2.08, "refractive_index_at_589_nm_by_polarisation": {"perpendicular to the bc plane": 2.06, "along b": 2.07, "along c": 2.1}, "birefringence_at_long_wavelengths": 0.031, "birefringence_at_589_nm": 0.032, "abbe_number": 45, "onset_of_direct_absorption_at_1_per_μm_eV": 6.03, "onset_above_band_gap_eV": 0.71, "onset_of_direct_absorption_at_10_per_μm_eV": 6.22, "direct_absorption_at_589_nm_per_μm": 0, "efficiency_of_an_ideal_solar_cell_0.5_μm_thick_by_direct_absorption_percent": 0.0}, "structure": {"cell": {"a": 9.402, "b": 5.424, "c": 5.46, "beta": 125.44}, "sites": [["La", "4i", 0.2499, 0, 0.747], ["Ga", "2a", 0, 0, 0], ["Al", "2d", 0, 0.5, 0.5], ["O", "4i", 0.2546, 0, 0.1967], ["O", "8j", 0.0304, 0.2542, 0.2853]], "relaxed_in": "r²SCAN", "starting_structure": "a calculated one from the Alexandria database"}, "ground_state": {"method": "r²SCAN", "program": "dft", "energy_above_hull_meV_per_atom": 4, "magnetic_order": "none"}, "notes_on_the_results": {"notes": ["Every transition is moved up by 0.93 eV, which makes the least direct gap 5.44 eV, as in HSE06. The band gap in HSE06 is 5.32 eV, and without phonons nothing is absorbed between the two.", "The transition across r²SCAN's least direct gap, at Γ, is weak: its Kane energy 2|p|²/m is 0.03 eV, as a mean over polarisations. The first transition at that point whose mean Kane energy is 1 eV or more lies 1.16 eV higher.", "Direct absorption that is under 1 per μm, but can still matter in a thick piece, begins at the least direct gap of 5.44 eV.", "Some polarisation reaches 1 per μm at 5.98 eV, and at 6.08 eV all of them do, a spread of 0.09 eV. The first polarisation lies at 5° from c and the last nearly perpendicular to the bc plane, 89° apart.", "Up to 12 eV, the mean ε₂, smoothed, has peaks of 4.8 at 7.2 eV and 7.6 at 9.0 eV.", "The onsets share the error of HSE06's gap. In our tests on crystals other than halides to which it gave 4 to 6 eV, HSE06 missed 14 measured band gaps by 0.4 eV on average, nearly always too narrow, and 28 edges of absorption by as much, either way.", "The remaining notes are on the crystal's structure and ground state.", "The crystal's relaxation began in space group P2_1/c with 20 atoms in the primitive cell, and ended within 0.03 Å of the higher symmetry of space group C2/m."]}, "run_times": {"this_property": ["HSE06 single point with band energies (10 atoms, 48 k-points, bands at 5 k-points): 16 s on 16 vCPUs (AMD EPYC).", "r²SCAN single point with independent-particle optics, 2 runs (10 atoms, 5×5×5 k-mesh): 12 s (1 k-point for the optics, 42 empty bands) and 6.8 min (51 empty bands) on 4 vCPUs (AMD EPYC).", "Together these used 32 vCPU-minutes."]}}